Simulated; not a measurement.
{"material": "Nb on AlP(001)", "family": "semiconductors under one contact", "design": {"semiconductor": "AlP", "face": "(001)", "contact": "Nb"}, "name": "Nb on AlP(001)", "semiconductor": "AlP", "semiconductor_face": "(001)", "contact": "Nb", "contact_structure": "bcc", "contact_space_group": "Im-3m", "spin": "none, so any magnetic order is left out", "terminating_element": null, "segregated_element": null, "method": "Periodic cells of alternating semiconductor and contact, each with two interfaces and its own orientation of the contact, which takes the strain. The learned potential PET-MAD chose each cell's endings and arrangement. Our DFT code then relaxed all but the semiconductor's middle in r²SCAN (PAW, 480 eV). A barrier joins r²SCAN's Fermi level to the bulk's HSE06 band edges through the electrostatic potential in that middle, with spin–orbit coupling in the valence edge. It and the interface energy are means of the cell's two interfaces. The interface energy is against the bulk semiconductor and the strained contact, whose strain energy is the learned potential's, at the chemical potentials given, which are in the middle of any range that is left free, and against the pure element for any added atoms. That with no reservoir has each cell at the potentials that favour it least, of those that the two crystals allow. A relaxation has settled once its forces are under 0.12 eV/Å and the next step promises under 0.03 eV, or once they are under 0.35 eV/Å and two steps have gained under 0.03 eV.", "check_against_measurements": {"summary": "The calculated electron barriers were compared with 84 published values, for cleanly laid metals and a few silicides on 16 semiconductors, and their difference between two semiconductors under one contact was 0.42 eV off (root mean square), or 0.38 eV without two partly finished cases. Diamond, SiC, GaN and ZnO were then set aside, as their barriers had been 0.6 to 1.2 eV off in separate checks of changing the contact, and on the other eleven it was 0.30 eV off, against 0.58 eV for predicting none, with barriers that were 0.16 eV too low on average, and nearly 0.4 eV on ZnS, ZnTe and CdTe. The difference between two contacts on one III–V crystal was worse than predicting none, and so was that between two nitrides or other such compounds on Si or Ge. On Ge, counting a later comparison, six of the seven contacts that were calculated under 0.35 eV measure 0.49 to 0.60. The ordered alloys, InAs, GaSb, AlSb, AlP, BP, BAs, BeTe, CdSe, the polar faces of CdS, compound contacts on any of these but Si and Ge, hole barriers, interface energies and the effect of changing the face are unchecked.", "properties": {"electron barrier": {"bar": "missed, with an error in a change of 0.42 eV, against a bar of 0.40 and 1.50 for predicting no change, once two partly finished cases are counted", "least_change_taken_as_resolved": "0.45 eV"}}, "failed": {"a barrier's change between two contacts on one III–V crystal": "an error in a change of 0.22 eV, against a bar of 0.40 and 0.17 for predicting no change", "a barrier's change between two nitrides or other such compounds on Si or Ge": "an error in a change of 0.36 eV, against a bar of 0.40 and 0.26 for predicting no change"}}, "notes": ["every interface is clean and at 0 K; the search lets the outer 3 to 4 Å of each crystal mix, which for a reactive metal can take up most or all of the contact, as that may be only 11 Å thick", "the search is short and can miss the lowest arrangement, and the barriers have no image lowering or band bending", "the k-mesh is shifted to leave out the zone's centre, so states at a band's very edge aren't sampled; a negative barrier means that the Fermi level lies in the band, and its size is rough", "VASP supplied the band edges' small steps from the k-mesh to the true extrema, and the spin–orbit shift"], "caution": "Some of these results are doubtful; see the notes after them.", "electron_barrier_eV": 0.43, "hole_barrier_eV": 1.83, "hse06_band_gap_eV": 2.26, "interface_energy_J_per_m2": -0.28, "interface_energy_with_no_reservoir_J_per_m2": 0.22, "values_are": "means over the cells", "cells_without_a_result": 0, "barrier_standard_error_eV": 0.18, "barrier_standard_error_is": "from these cells' scatter", "chemical_potentials_against_the_elements_eV": {"Al": -0.75, "P": -0.75, "Nb": 0.0}, "cells": [{"contact_face": "(100)", "contact_strains_percent": [4.8, 4.8], "area_angstrom2": 59.9, "formula": "Al32Nb41P38", "electron_barrier_eV": 0.6, "hole_barrier_eV": 1.65, "interface_energy_J_per_m2": -0.47, "rough_electron_barriers_at_the_semiconductors_upper_and_lower_faces_from_the_field_in_its_middle_eV": [0.81, 0.4], "depth_of_the_deepest_atom_whose_bonding_differs_from_the_bulks_angstrom": 4.1, "k_mesh": [4, 4, 1], "largest_force_eV_per_angstrom": 0.044, "relaxation_settled": true, "thickest_mixed_layer_angstrom": 1.8, "contact_atoms": 41, "contact_atoms_over_3.6_angstrom_from_the_semiconductors": 20, "structure_from_the_learned_potential": {"lattice_angstrom": [[7.738, 0.0, 0.0], [0.0, 7.738, 0.0], [1.295, 2.841, 36.032]], "species": ["Nb", "Nb", "Nb", "Nb", "Nb", "Nb", "Nb", "Nb", "Nb", "Nb", "Nb", "Nb", "Nb", "Nb", "Nb", "P", "P", "P", "P", "P", "Nb", "Al", "Al", "Al", "Al", "P", "P", "P", "P", "Al", "Al", "Al", "Al", "P", "P", "P", "P", "Al", "Al", "Al", "Al", "P", "P", "P", "P", "Al", "Al", "Al", "Al", "P", "P", "P", "P", "Al", "Al", "Al", "Al", "P", "P", "P", "P", "Al", "Al", "Al", "Al", "P", "P", "P", "P", "Al", "Al", "Al", "Al", "P", "P", "P", "P", "Al", "Al", "Al", "Al", "P", "P", "P", "P", "P", "Nb", "Nb", "Nb", "Nb", "Nb", "Nb", "Nb", "Nb", "Nb", "Nb", "Nb", "Nb", "Nb", "Nb", "Nb", "Nb", "Nb", "Nb", "Nb", "Nb", "Nb", "Nb", "Nb", "Nb", "Nb"], "cartesian_positions_angstrom": [[4.186, 7.616, -14.992], [2.631, 2.974, -14.976], [1.065, 6.053, -14.977], [5.712, 4.506, -14.959], [7.261, 1.428, -14.966], [1.853, 0.663, -13.518], [6.49, 6.849, -13.458], [0.295, 3.72, -13.448], [3.412, 5.274, -13.445], [4.974, 2.212, -13.406], [4.213, 7.619, -11.773], [1.065, 6.066, -11.726], [2.617, 2.97, -11.673], [5.73, 4.504, -11.666], [7.327, 1.453, -11.545], [1.928, 0.578, -10.982], [6.519, 6.856, -10.871], [0.318, 3.82, -10.844], [3.386, 5.336, -10.839], [4.923, 2.181, -10.781], [3.976, 3.727, -9.069], [1.451, 2.059, -9.089], [1.78, 5.947, -9.042], [5.473, 5.882, -8.951], [6.34, 1.809, -8.85], [1.922, 3.974, -7.601], [1.901, 0.115, -7.605], [5.924, 3.841, -7.524], [5.77, 7.714, -7.48], [3.909, 3.862, -6.118], [3.806, 0.02, -6.176], [0.061, 3.872, -6.116], [0.015, -0.015, -6.169], [3.869, 5.804, -4.788], [3.869, 1.935, -4.788], [0.0, 5.804, -4.788], [0.0, 1.935, -4.788], [5.804, 1.935, -3.42], [5.804, 5.804, -3.42], [1.935, 1.935, -3.42], [1.935, 5.804, -3.42], [5.804, 3.869, -2.052], [5.804, 0.0, -2.052], [1.935, 3.869, -2.052], [1.935, 0.0, -2.052], [0.0, 0.0, -0.684], [0.0, 3.869, -0.684], [3.869, 0.0, -0.684], [3.869, 3.869, -0.684], [0.0, 1.935, 0.684], [0.0, 5.804, 0.684], [3.869, 1.935, 0.684], [3.869, 5.804, 0.684], [1.935, 5.804, 2.052], [1.935, 1.935, 2.052], [5.804, 5.804, 2.052], [5.804, 1.935, 2.052], [1.935, 0.0, 3.42], [1.935, 3.869, 3.42], [5.804, 0.0, 3.42], [5.804, 3.869, 3.42], [3.869, 3.869, 4.788], [3.869, 0.0, 4.788], [7.738, 3.869, 4.788], [7.738, 0.0, 4.788], [3.868, 5.804, 6.184], [3.867, 1.934, 6.128], [7.739, 5.804, 6.168], [7.739, 1.934, 6.183], [5.767, 1.978, 7.512], [1.97, 1.889, 7.516], [5.818, 5.855, 7.542], [1.92, 5.756, 7.544], [5.739, 0.069, 8.9], [1.996, 3.801, 8.9], [5.825, 3.919, 8.926], [1.911, 7.688, 8.932], [0.033, 3.311, 10.168], [7.7, 0.56, 10.171], [3.917, 3.896, 10.353], [3.821, 7.709, 10.358], [3.869, 5.799, 11.979], [5.354, 2.678, 12.144], [2.384, 1.182, 12.144], [6.948, 7.273, 12.187], [0.792, 4.326, 12.185], [7.739, 1.932, 12.779], [1.562, 6.598, 13.01], [6.179, 5.004, 13.007], [4.657, 0.388, 13.023], [3.082, 3.474, 13.021], [3.87, 5.8, 14.676], [5.434, 2.709, 14.731], [2.306, 1.154, 14.731], [6.999, 7.36, 14.746], [0.74, 4.245, 14.744], [7.742, 1.933, 16.248], [4.654, 0.378, 16.244], [3.096, 3.486, 16.243], [6.19, 5.027, 16.263], [1.56, 6.579, 16.265], [6.979, 7.353, 17.879], [3.891, 5.804, 17.865], [0.797, 4.256, 17.872], [5.44, 2.704, 17.869], [2.341, 1.162, 17.869], [7.776, 1.942, 19.444], [4.677, 0.381, 19.441], [1.583, 6.584, 19.443], [6.232, 5.034, 19.445], [3.134, 3.485, 19.427]]}, "structure_relaxed_in_r2scan": {"lattice_angstrom": [[7.738, 0.0, 0.0], [0.0, 7.738, 0.0], [1.302, 2.877, 35.924]], "species": ["Nb", "Nb", "Nb", "Nb", "Nb", "Nb", "Nb", "Nb", "Nb", "Nb", "Nb", "Nb", "Nb", "Nb", "Nb", "P", "P", "P", "P", "P", "Nb", "Al", "Al", "Al", "Al", "P", "P", "P", "P", "Al", "Al", "Al", "Al", "P", "P", "P", "P", "Al", "Al", "Al", "Al", "P", "P", "P", "P", "Al", "Al", "Al", "Al", "P", "P", "P", "P", "Al", "Al", "Al", "Al", "P", "P", "P", "P", "Al", "Al", "Al", "Al", "P", "P", "P", "P", "Al", "Al", "Al", "Al", "P", "P", "P", "P", "Al", "Al", "Al", "Al", "P", "P", "P", "P", "P", "Nb", "Nb", "Nb", "Nb", "Nb", "Nb", "Nb", "Nb", "Nb", "Nb", "Nb", "Nb", "Nb", "Nb", "Nb", "Nb", "Nb", "Nb", "Nb", "Nb", "Nb", "Nb", "Nb", "Nb", "Nb"], "cartesian_positions_angstrom": [[4.173, 7.583, -15.026], [2.618, 2.94, -14.98], [1.045, 6.035, -14.996], [5.685, 4.469, -14.979], [7.251, 1.39, -14.978], [1.844, 0.621, -13.512], [6.458, 6.818, -13.455], [0.285, 3.693, -13.484], [3.379, 5.244, -13.47], [4.957, 2.161, -13.429], [4.189, 7.586, -11.77], [1.036, 6.044, -11.735], [2.605, 2.945, -11.71], [5.694, 4.476, -11.715], [7.29, 1.409, -11.599], [1.894, 0.574, -10.968], [6.492, 6.82, -10.845], [0.299, 3.784, -10.86], [3.359, 5.31, -10.867], [4.927, 2.166, -10.804], [3.952, 3.705, -9.125], [1.385, 2.065, -9.116], [1.782, 5.993, -9.044], [5.466, 5.822, -8.939], [6.341, 1.745, -8.854], [1.912, 3.995, -7.615], [1.904, 0.144, -7.603], [5.892, 3.738, -7.53], [5.777, 7.65, -7.482], [3.885, 3.864, -6.133], [3.812, 0.018, -6.192], [0.041, 3.875, -6.138], [0.018, -0.017, -6.177], [3.869, 5.804, -4.788], [3.869, 1.935, -4.788], [0.0, 5.804, -4.788], [0.0, 1.935, -4.788], [5.804, 1.935, -3.42], [5.804, 5.804, -3.42], [1.935, 1.935, -3.42], [1.935, 5.804, -3.42], [5.804, 3.869, -2.052], [5.804, 0.0, -2.052], [1.935, 3.869, -2.052], [1.935, 0.0, -2.052], [0.0, 0.0, -0.684], [0.0, 3.869, -0.684], [3.869, 0.0, -0.684], [3.869, 3.869, -0.684], [0.0, 1.935, 0.684], [0.0, 5.804, 0.684], [3.869, 1.935, 0.684], [3.869, 5.804, 0.684], [1.935, 5.804, 2.052], [1.935, 1.935, 2.052], [5.804, 5.804, 2.052], [5.804, 1.935, 2.052], [1.935, 0.0, 3.42], [1.935, 3.869, 3.42], [5.804, 0.0, 3.42], [5.804, 3.869, 3.42], [3.869, 3.869, 4.788], [3.869, 0.0, 4.788], [7.738, 3.869, 4.788], [7.738, 0.0, 4.788], [3.869, 5.804, 6.174], [3.869, 1.934, 6.122], [7.737, 5.804, 6.158], [7.738, 1.933, 6.184], [5.76, 1.986, 7.522], [1.978, 1.885, 7.52], [5.816, 5.846, 7.544], [1.92, 5.757, 7.54], [5.76, 0.065, 8.89], [1.977, 3.804, 8.89], [5.793, 3.923, 8.945], [1.945, 7.681, 8.935], [0.015, 3.298, 10.164], [7.729, 0.571, 10.161], [3.869, 3.872, 10.371], [3.862, 7.724, 10.37], [3.884, 5.806, 11.962], [5.377, 2.675, 12.11], [2.394, 1.2, 12.101], [6.967, 7.292, 12.158], [0.802, 4.316, 12.155], [7.754, 1.932, 12.868], [1.588, 6.609, 13.012], [6.182, 5.0, 13.01], [4.687, 0.395, 13.039], [3.084, 3.482, 13.033], [3.882, 5.808, 14.666], [5.459, 2.727, 14.735], [2.305, 1.144, 14.724], [7.004, 7.356, 14.731], [0.758, 4.248, 14.728], [7.75, 1.939, 16.245], [4.657, 0.372, 16.257], [3.104, 3.49, 16.246], [6.192, 5.031, 16.263], [1.566, 6.58, 16.267], [6.974, 7.36, 17.837], [3.887, 5.803, 17.813], [0.797, 4.255, 17.828], [5.441, 2.712, 17.828], [2.329, 1.165, 17.822], [7.765, 1.949, 19.366], [4.666, 0.371, 19.36], [1.576, 6.584, 19.349], [6.22, 5.039, 19.368], [3.114, 3.494, 19.351]]}}, {"contact_face": "(110)", "contact_strains_percent": [1.5, -4.3], "area_angstrom2": 44.9, "formula": "Al24Nb36P27", "electron_barrier_eV": 0.25, "hole_barrier_eV": 2.0, "interface_energy_J_per_m2": -0.09, "depth_of_the_deepest_atom_whose_bonding_differs_from_the_bulks_angstrom": 4.0, "k_mesh": [6, 4, 1], "largest_force_eV_per_angstrom": 0.04, "relaxation_settled": true, "thickest_mixed_layer_angstrom": 2.5, "contact_atoms": 36, "contact_atoms_over_3.6_angstrom_from_the_semiconductors": 12, "structure_from_the_learned_potential": {"lattice_angstrom": [[3.869, 3.869, 0.0], [-7.738, 3.869, 0.0], [0.01, -2.549, 36.649]], "species": ["Nb", "Nb", "Nb", "Nb", "Nb", "Nb", "P", "P", "Nb", "Nb", "Nb", "Nb", "P", "Nb", "Nb", "Al", "Al", "Al", "P", "P", "P", "Al", "Al", "Al", "P", "P", "P", "Al", "Al", "Al", "P", "P", "P", "Al", "Al", "Al", "P", "P", "P", "Al", "Al", "Al", "P", "P", "P", "Al", "Al", "Al", "P", "P", "P", "Al", "Al", "Al", "P", "P", "P", "Al", "Al", "Al", "Nb", "Nb", "P", "Nb", "Nb", "Nb", "Nb", "P", "P", "Nb", "Nb", "Nb", "Nb", "Nb", "Nb", "Nb", "Nb", "Nb", "Nb", "Nb", "Nb", "Nb", "Nb", "Nb", "Nb", "Nb", "Nb"], "cartesian_positions_angstrom": [[-3.72, 2.359, -14.095], [-1.112, 1.256, -14.082], [-4.312, 5.746, -14.011], [-1.795, 4.378, -13.969], [-6.24, 3.808, -13.952], [0.838, 3.139, -13.917], [-3.976, 3.86, -12.172], [3.143, 3.706, -12.109], [-1.549, 2.738, -11.606], [-2.457, 6.02, -11.62], [-5.964, 5.429, -11.43], [0.471, 4.611, -11.428], [0.103, 2.625, -9.787], [-4.021, 3.89, -9.695], [-3.782, 7.628, -9.707], [-1.58, 5.448, -9.177], [-2.211, 1.848, -8.994], [-5.667, 5.796, -8.68], [-5.814, 3.665, -7.633], [-2.057, 3.793, -7.549], [2.035, 3.919, -7.451], [-3.922, 3.871, -6.134], [0.063, 0.003, -6.108], [-0.036, 3.863, -6.195], [-3.869, 5.804, -4.788], [0.0, 1.935, -4.788], [0.0, 5.804, -4.788], [-1.935, 1.935, -3.42], [-1.935, 5.804, -3.42], [-5.804, 5.804, -3.42], [-1.935, 3.869, -2.052], [-5.804, 3.869, -2.052], [1.935, 3.869, -2.052], [0.0, 0.0, -0.684], [0.0, 3.869, -0.684], [-3.869, 3.869, -0.684], [0.0, 1.935, 0.684], [0.0, 5.804, 0.684], [-3.869, 5.804, 0.684], [-1.935, 5.804, 2.052], [1.935, 1.935, 2.052], [-1.935, 1.935, 2.052], [-5.804, 3.869, 3.42], [1.935, 3.869, 3.42], [-1.935, 3.869, 3.42], [0.0, 3.869, 4.788], [-3.869, 3.869, 4.788], [0.0, 0.0, 4.788], [-0.008, 5.797, 6.154], [-3.896, 5.786, 6.191], [0.042, 1.958, 6.17], [-1.919, 2.011, 7.456], [-1.937, 5.734, 7.507], [-5.811, 5.774, 7.609], [1.99, 3.997, 8.829], [-5.892, 3.733, 8.919], [-2.124, 3.84, 9.017], [0.002, 4.01, 10.072], [-3.966, 7.447, 10.368], [-4.261, 4.217, 10.554], [-1.987, 1.993, 11.062], [-1.949, 5.616, 11.088], [0.768, 2.054, 11.162], [-4.965, 6.21, 12.793], [-0.24, 3.774, 12.855], [-3.836, 3.207, 12.96], [-6.903, 4.282, 12.967], [-1.819, 1.624, 13.52], [-2.278, 5.396, 13.524], [0.464, 2.128, 15.284], [-4.626, 4.792, 15.338], [-0.101, 5.412, 15.344], [-2.043, 3.494, 15.378], [2.419, 3.992, 15.409], [-2.686, 6.775, 15.52], [-4.961, 6.359, 17.818], [-2.37, 5.112, 17.833], [0.168, 3.777, 17.73], [-6.917, 4.467, 17.834], [-4.29, 3.169, 17.781], [-1.756, 1.827, 17.802], [-4.631, 4.802, 20.217], [-2.085, 3.466, 20.258], [0.509, 2.161, 20.187], [-2.676, 6.725, 20.291], [-0.139, 5.388, 20.2], [2.426, 4.135, 20.203]]}, "structure_relaxed_in_r2scan": {"lattice_angstrom": [[3.869, 3.869, 0.0], [-7.738, 3.869, 0.0], [-0.034, -2.581, 36.501]], "species": ["Nb", "Nb", "Nb", "Nb", "Nb", "Nb", "P", "P", "Nb", "Nb", "Nb", "Nb", "P", "Nb", "Nb", "Al", "Al", "Al", "P", "P", "P", "Al", "Al", "Al", "P", "P", "P", "Al", "Al", "Al", "P", "P", "P", "Al", "Al", "Al", "P", "P", "P", "Al", "Al", "Al", "P", "P", "P", "Al", "Al", "Al", "P", "P", "P", "Al", "Al", "Al", "P", "P", "P", "Al", "Al", "Al", "Nb", "Nb", "P", "Nb", "Nb", "Nb", "Nb", "P", "P", "Nb", "Nb", "Nb", "Nb", "Nb", "Nb", "Nb", "Nb", "Nb", "Nb", "Nb", "Nb", "Nb", "Nb", "Nb", "Nb", "Nb", "Nb"], "cartesian_positions_angstrom": [[-3.702, 2.382, -14.062], [-1.085, 1.266, -14.023], [-4.297, 5.741, -13.973], [-1.781, 4.394, -13.937], [-6.234, 3.809, -13.939], [0.872, 3.154, -13.892], [-4.039, 3.848, -12.131], [3.132, 3.701, -12.051], [-1.592, 2.818, -11.582], [-2.483, 5.989, -11.609], [-6.046, 5.413, -11.47], [0.394, 4.718, -11.437], [0.098, 2.606, -9.785], [-4.054, 3.871, -9.676], [-3.735, 7.54, -9.628], [-1.616, 5.446, -9.16], [-2.2, 1.856, -8.992], [-5.67, 5.786, -8.68], [-5.822, 3.662, -7.589], [-2.022, 3.773, -7.521], [2.02, 3.922, -7.454], [-3.908, 3.873, -6.15], [0.053, 0.008, -6.122], [-0.025, 3.859, -6.198], [-3.869, 5.804, -4.788], [0.0, 1.935, -4.788], [0.0, 5.804, -4.788], [-1.935, 1.935, -3.42], [-1.935, 5.804, -3.42], [-5.804, 5.804, -3.42], [-1.935, 3.869, -2.052], [-5.804, 3.869, -2.052], [1.935, 3.869, -2.052], [0.0, 0.0, -0.684], [0.0, 3.869, -0.684], [-3.869, 3.869, -0.684], [0.0, 1.935, 0.684], [0.0, 5.804, 0.684], [-3.869, 5.804, 0.684], [-1.935, 5.804, 2.052], [1.935, 1.935, 2.052], [-1.935, 1.935, 2.052], [-5.804, 3.869, 3.42], [1.935, 3.869, 3.42], [-1.935, 3.869, 3.42], [0.0, 3.869, 4.788], [-3.869, 3.869, 4.788], [0.0, 0.0, 4.788], [0.0, 5.799, 6.157], [-3.893, 5.789, 6.188], [0.041, 1.954, 6.159], [-1.905, 1.998, 7.473], [-1.933, 5.762, 7.523], [-5.813, 5.777, 7.615], [1.996, 3.98, 8.824], [-5.914, 3.766, 8.916], [-2.106, 3.846, 8.974], [0.008, 4.035, 10.086], [-3.982, 7.458, 10.398], [-4.201, 4.2, 10.508], [-2.004, 2.039, 11.003], [-1.938, 5.658, 11.052], [0.771, 2.07, 11.176], [-4.935, 6.16, 12.815], [-0.217, 3.755, 12.885], [-3.845, 3.196, 12.946], [-6.865, 4.23, 12.95], [-1.818, 1.644, 13.476], [-2.254, 5.383, 13.476], [0.465, 2.127, 15.268], [-4.617, 4.784, 15.3], [-0.109, 5.404, 15.325], [-2.053, 3.482, 15.348], [2.411, 4.006, 15.381], [-2.684, 6.752, 15.474], [-4.967, 6.371, 17.762], [-2.388, 5.117, 17.772], [0.148, 3.774, 17.712], [-6.91, 4.461, 17.783], [-4.283, 3.159, 17.739], [-1.759, 1.826, 17.763], [-4.649, 4.787, 20.117], [-2.109, 3.46, 20.139], [0.503, 2.154, 20.086], [-2.695, 6.714, 20.174], [-0.147, 5.369, 20.103], [2.423, 4.117, 20.109]]}}], "notes_on_the_results": {"notes": ["in cells 1 and 2 the two interfaces together are rich in the semiconductor's anions, as the search could choose among a face's endings and add atoms; a real contact with fewer to draw on could have another barrier", "in all of its cells the two crystals have mixed, so the interface isn't abrupt: the barrier there is that of the mixed layer found, and not of the contact's own crystal and face, and the interface energy includes the heat of that reaction, as far as this thin cell and short search let it go", "the search could add or remove atoms at the chemical potentials given, as if from a reservoir, and the interface energy includes what that gained; had the two crystals been their only source, with pure elements left over, the same cells would give 0.22 J/m², or less if those elements reacted in turn"]}, "run_times": ["structure search with the learned potential PET-MAD, 7 runs (87 to 166 atoms): 348 to 724 s each on 16 vCPUs (AMD EPYC, Intel Xeon).", "r²SCAN relaxation in our DFT code, 2 runs (87 to 111 atoms): 91 to 98 s each on 16 vCPUs (AMD EPYC, Intel Xeon).", "r²SCAN single point in our DFT code (111 atoms): 339 s on 16 vCPUs (AMD EPYC).", "r²SCAN single point in our DFT code (87 atoms): 68 s on 16 vCPUs (AMD EPYC)."]}